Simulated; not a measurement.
{"formula": "CsIr2Sb2", "space_group": "I4/mmm", "property": "plasma frequency and Fermi velocity", "method": {"name": "r²SCAN+rVV10", "program": "The DFT code and BoltzTraP2 26.3.1", "known_error": "In our tests on 28 metals, its plasma frequencies missed the measured ones by 13% in the median and were mostly too high, most of all in the magnets Fe and FeSn, at 1.7 and 2.6 times the measured."}, "notes": ["BoltzTraP2 interpolated the bands from 161 irreducible k-points. The sums over the Fermi surface are at 300 K, without spin–orbit coupling. The plasma frequency is Drude's, unscreened. All electrons are taken to have one mean free path λ, which isn't calculated. Correlations that make electrons heavier are left out."], "structure": {"cell": {"a": 4.166, "c": 15.716}, "sites": [["Cs", "2a", 0, 0, 0], ["Ir", "4d", 0, 0.5, 0.25], ["Sb", "4e", 0, 0, 0.3481]], "relaxed_in": "r²SCAN+rVV10", "starting_structure": "a calculated one, made by putting other elements into a structure from the Materials Project or the Crystallography Open Database and relaxing it with the learned potential PET-OMat"}, "values": {"plasma_frequency_eV": 3.13, "rms_fermi_velocity_1e5_m_per_s": 6.0, "resistivity_times_mean_free_path_1e-16_ohm_m2": 30.6, "lowest_plasma_frequency_eV": 1.76, "highest_plasma_frequency_eV": 3.62, "resistivity_times_mean_free_path_along_best_axis_1e-16_ohm_m2": 22.7, "resistivity_times_mean_free_path_along_worst_axis_1e-16_ohm_m2": 98.6}, "ground_state": {"method": "r²SCAN+rVV10", "program": "dft", "energy_above_hull_meV_per_atom": 11, "magnetic_order": "none"}, "notes_on_the_results": {"notes": ["The plasma frequency is 3.62 eV in the ab plane and 1.76 along c, with a root mean square of 3.13. On their own k-mesh, these sums have 0.28 states per eV and atom at the Fermi level.", "The resistivity times λ is 22.7 × 10⁻¹⁶ Ω m² in the ab plane and 98.6 along c, with a harmonic mean of 30.6."]}, "run_times": {"this_property": ["r²SCAN+rVV10 single point with band energies, 2 runs (5 atoms, 400 k-points): 7 s (bands at 60 k-points) and 9 s (bands at 161 k-points) on 4 vCPUs (AMD EPYC).", "r²SCAN+rVV10 single point with band energies (5 atoms, 400 k-points, bands at 320 k-points): 4 s on 16 vCPUs (AMD EPYC).", "BoltzTraP2, band interpolation and Boltzmann transport, 2 runs (5 atoms, 4 bands): 3 s (60 irreducible k-points) and 4 s (161 irreducible k-points) on 4 vCPUs (AMD EPYC).", "Together these used 2.6 vCPU-minutes."]}}